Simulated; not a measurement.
{"formula": "La2O3", "space_group": "Ia-3", "property": "doping limits", "method": {"name": "r²SCAN supercells of the charged native defects, at one k-point, corrected for their size, and set against HSE06's band edges, with the energies of some that come near setting a limit from a larger supercell of 160 atoms", "program": "VASP 6.6.1, with our DFT code for the band edges and the permittivity, and pydefect 0.10.1 for the correction", "known_error": "Where two crystals' limits differed by 0.75 eV or more, the one with the lower value had reached the higher measured carrier density in 26 of 26 p-type pairs, mostly against three oxides, and 36 of 47 n-type ones, and in wide gaps the limits can be too hopeful by 0.7 eV or more."}, "notes": ["The limits are from vacancies of La and O; interstitial La and O; the antisites O on La and La on O. Net charges are in brackets, with any spin. With its electrons paired, each is taken at its usual charges, or, if it has none, at growing charges of both signs, up to one that is too great for it, and beyond 4 only as far as its ions' full charges lead. Unpaired electrons are tried where one of those states has a level for them. A listed state needn't be the defect's stable one anywhere in the gap, and at a high charge may include carriers that the host traps beside it. The supercell has 80 atoms, and its images lie 11.4 Å apart. There, at one mean-value k-point, away from Γ, VASP relaxed 51 defect structures with PBEsol, and then, with r²SCAN, each defect's best at each charge that it held. A relaxation stops, often at its first step in the second functional, once it is predicted to gain under 4 meV more in the first or 8 meV in the second, and that gain is counted. One that runs out of steps may have up to 50 meV left. The size correction (after Kumagai and Oba) uses a static permittivity of 17.3.", "A limit is the Fermi level at which the first of these native defects costs nothing, and says nothing of whether a dopant dissolves or is shallow.", "The remaining notes are on the crystal's structure and ground state.", "The gap in r²SCAN is typically 20 to 30% too narrow, by our tests."], "caution": "Some of these results are doubtful; see the notes after them.", "values": {"host_band_gap_eV": 4.92, "p_type_limit_above_valence_band_eV": 0.78, "n_type_limit_below_conduction_band_eV": 0.19, "growth_for_these_limits": "the best for each doping"}, "structure": {"cell": {"a": 11.379}, "sites": [["La", "8a", 0, 0, 0], ["La", "24d", 0.2789, 0, 0.25], ["O", "48e", 0.102, 0.1393, 0.6285]], "relaxed_in": "r²SCAN", "starting_structure": "a calculated one from the Materials Project"}, "ground_state": {"method": "r²SCAN", "program": "our DFT code", "energy_above_hull_meV_per_atom": 0, "magnetic_order": "none"}, "notes_on_the_results": {"notes": ["Aligned by the mean electrostatic potential, HSE06's valence-band top lies 0.67 eV below r²SCAN's, and its conduction-band bottom 0.35 eV above r²SCAN's, whose gap is 3.90 eV with the supercell's settings. The chemical potentials are bounded by the crystal's competing phases, calculated in our DFT code with r²SCAN at 0 K, and by O₂ at 1000 K and 1 bar, with free energies from CODATA and the NIST-JANAF tables. Any lower form of its own formula is ignored.", "With r²SCAN, VASP also relaxed the defects that come within 0.2 eV of setting a limit in a larger supercell, of 160 atoms whose images lie 16.1 Å apart, and corrected them likewise. That changed their energies by 0.00 eV for the O vacancy (2+) and −0.06 eV for interstitial O (2−). The results include those changes, while the structures and the other defects' energies are the first cell's. The first cell alone gave a p-type limit of 0.78 eV and an n-type limit of 0.16 eV. In our tests, doubling the cell once more moved such defects' pinning levels by 0.03 eV on average, either way, and by 0.16 at most.", "p-type limit: 0.78 eV, counted from the valence-band top into the gap. With the Fermi level there, the O vacancy (2+) costs nothing. This is in the growth that favours p-type doping most, with chemical potentials, counted from the elements at 0 K, of −7.55 eV for La and −1.10 eV for O, in equilibrium with O₂ gas at 1000 K and 1 bar.", "In that growth, with the Fermi level at the valence-band top, the formation energies, in the order in which the donors would pin it, are −1.55 eV for the O vacancy (2+), −0.76 eV for interstitial La (3+), −0.06 eV for La on O (5+), 2.06 eV for La on O (4+, spin 1/2), 1.42 eV for the O vacancy (+, spin 1/2), 2.84 eV for interstitial La (2+, spin 1/2), 5.29 eV for La on O (3+), 6.11 eV for O on La (2+, spin 1/2), 8.89 eV for La on O (2+, spin 1/2), 6.07 eV for O on La (+, spin 1) and 12.74 eV for La on O (+, spin 1). Where a defect costs more at a greater charge, by these energies it never takes that charge with the Fermi level in the gap. Around the O vacancy (2+), its 4 nearest La (at first 2.42 to 2.50 Å away) move about 0.2 Å outwards.", "n-type limit: 0.19 eV, counted from the conduction-band bottom into the gap. With the Fermi level there, interstitial O (2−) costs nothing. This is in the growth that favours n-type doping most, with chemical potentials, counted from the elements at 0 K, of 0.00 eV for La and −6.13 eV for O, in equilibrium with elemental La.", "In that growth, with the Fermi level at the conduction-band bottom, the formation energies, in the order in which the acceptors would pin it, are −0.39 eV for interstitial O (2−), 2.19 eV for the La vacancy (3−), 4.15 eV for La on O (3−), 3.35 eV for La on O (2−, spin 1/2), 8.38 eV for O on La (3−), 6.70 eV for the La vacancy (2−, spin 1/2), 3.41 eV for interstitial O (−, spin 1/2), 3.67 eV for La on O (−, spin 1), 11.83 eV for O on La (2−, spin 1/2) and 15.36 eV for O on La (−). Where a defect costs more at a greater charge, by these energies it never takes that charge with the Fermi level in the gap. For O on La (5−) there is only a rough estimate from PBEsol, by which it would pin the Fermi level later. Interstitial O (2−) has 4 La at 2.38 Å and 6 O at 2.81 to 2.85 Å.", "HSE06 often falls short in a gap this wide. DD-RSH-CAM, a hybrid whose exact exchange follows the crystal's screening in r²SCAN, puts the band edges 6.2 eV apart, by our DFT code and without spin–orbit coupling. In oxides that is often 0.5 eV or more too wide. With its edges in place of HSE06's, the same defects would give a p-type limit of 1.62 eV and an n-type limit of 0.61 eV. In our tests on four oxides and nitrides, published n-type limits lay within about 0.2 eV of DD-RSH-CAM's, and three p-type ones between the two hybrids'.", "O on La (3+) is left out, since it doesn't hold that charge here, and takes electrons from the valence band or from distant atoms. Whether a defect holds a charge was tested only in PBEsol or r²SCAN, so a state that is left out might be held with the Fermi level between r²SCAN's band edge and HSE06's. One of the runs for O on La (5−) gave no usable energy, so a cheaper form may have been missed. A hole or an electron in a wide orbital that is made of a band's own states is taken to move with that band's edge from r²SCAN to HSE06. The formation energies above include that change, which is 0.67 eV for O on La (+, spin 1), 1.34 eV for O on La (2+, spin 1/2), 0.67 eV for the La vacancy (2−, spin 1/2) and 0.70 eV for La on O (3−).", "Another form of this crystal is 3 meV per atom lower, so this one may be unstable to a distortion that this supercell can't hold."]}, "run_times": {"this_property": ["Our DFT code, r²SCAN single point (40 atoms, 3×3×3 k-mesh): 14 s on 4 vCPUs (AMD EPYC).", "Our DFT code, HSE06 single point with band energies (40 atoms, 2×2×2 k-mesh, bands at 2 k-points): 3.7 min on 16 vCPUs (AMD EPYC).", "Our DFT code, r²SCAN single point with band energies (40 atoms, 3×3×3 k-mesh, bands at 4 k-points): 11 s on 16 vCPUs (AMD EPYC).", "Our DFT code, r²SCAN DFPT Γ-point phonons, permittivity and Born charges with their ground state (40 atoms, 3×3×3 k-mesh, further k-points of its own for the field's response): 2.3 min on 16 vCPUs (AMD EPYC).", "pydefect, finite-size charge corrections, 76 runs: 2 to 3 s each on 4 vCPUs, summing to 3.0 min.", "Our DFT code, r²SCAN DFPT permittivity and Born charges with their ground state (40 atoms, 3×3×3 k-mesh, further k-points of its own for the field's response): 28 s on 16 vCPUs (AMD EPYC).", "Our DFT code, RPA@r²SCAN dielectric matrix at one q-point with its ground state (40 atoms, 1 k-point, 3,073 empty bands, 100 eV screening cutoff): 2.3 min on 16 vCPUs (AMD EPYC).", "Our DFT code, DD-RSH-CAM single point (40 atoms, 2×2×2 k-mesh): 1.8 min on 16 vCPUs (AMD EPYC).", "Our DFT code, DD-RSH-CAM's screened stand-in single point with band energies (40 atoms, 2×2×2 k-mesh, bands at 2 k-points): 3.0 min on 16 vCPUs (AMD EPYC).", "Its runs, timed or not, include those on the perfect crystal, and any on an element, but not those behind its hull of competing phases."]}}